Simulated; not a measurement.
{"formula": "CdSe", "space_group": "Fm-3m", "property": "point defect", "of": {"defect": "Cd vacancy"}, "method": {"name": "r²SCAN supercell at one k-point, searched from several starting structures in PBEsol, corrected for its size, and set against HSE06's band edges", "program": "VASP 6.6.1, with our DFT code for the band edges and the permittivity, and pydefect 0.10.1 for the correction", "known_error": "This sort of defect wasn't checked systematically, but donors' levels deeper than 0.1 eV were 0.4 eV from measured ones on average, and anion vacancies' 0.6 eV; formation energies were 0.5 eV off for Schottky and Frenkel pairs, nearly all in halides, and a like calculation of neutral oxygen vacancies was 0.8 eV off; those tests had no host whose gap r²SCAN closes."}, "notes": ["The remaining notes are on the crystal's structure and ground state.", "A real form can lie above another if it is made at high pressure or temperature. DFT can also misrank two forms, as r²SCAN puts rutile above anatase, and hcp Co above bcc."], "caution": "Some of these results are doubtful; see the notes after them.", "values": {"stable_charges": null, "transition_levels": null, "formation_energy_with_fermi_level_at_valence_band_top_eV": null, "formation_energy_with_fermi_level_in_mid_gap_eV": null}, "structure": {"cell": {"a": 5.685}, "sites": [["Cd", "4a", 0, 0, 0], ["Se", "4b", 0.5, 0.5, 0.5]], "relaxed_in": "r²SCAN", "starting_structure": "a calculated one from the Materials Project"}, "ground_state": {"method": "r²SCAN", "program": "our DFT code", "energy_above_hull_meV_per_atom": 104, "magnetic_order": "none"}, "notes_on_the_results": {"notes": ["Charges from +2 to −2 were calculated, in a supercell of 54 atoms whose images lie 12.1 Å apart. There, at one mean-value k-point, away from Γ, VASP relaxed nine defect structures with PBEsol, and then, with r²SCAN, the best at each charge that the defect held. A relaxation stops, often at its first step in the second functional, once it is predicted to gain under 4 meV more in the first or 8 meV in the second, and that gain is counted. One that runs out of steps may have up to 50 meV left. The size correction (after Kumagai and Oba) uses a static permittivity of 37, from our DFT code's perturbation theory with r²SCAN. That functional gives this crystal next to no gap, so the permittivity is a rough one, from a coarse k-mesh that avoids the points of high symmetry.", "The band edges are HSE06's, by our DFT code, 0.3 eV apart. Aligned by the mean electrostatic potential, HSE06's valence-band top lies 0.26 eV below r²SCAN's, and its conduction-band bottom 0.10 eV above r²SCAN's, whose bands overlap by 0.01 eV with the supercell's settings. Since its bands meet or nearly do, r²SCAN's edges needn't be the same states as HSE06's, so whatever rests on them is rough. Unless it is said below, a deep level stays put while those edges move, so its depth changes by that edge's shift.", "The defect's levels aren't settled, since at a charge of 0 and −2 the whole cell rearranged. Started from the same rearrangement, the perfect supercell falls by 0.98 eV in PBEsol, so at the search's rough settings the crystal itself isn't stable.", "The study goes on without counting those runs of the defect, so none of the numbers below is settled. That leaves no calculated state at a charge of 0 and −2, though one there may be stable. It may lie far lower, so any formation energy below may be far too high, and any charge beyond those that were calculated is a guess. Started from the distortion around one of the defect's states, the perfect supercell falls by 0.98 eV in PBEsol, and each state's energy may hold a gain of that kind. As the Fermi level rises through the gap, the defect's charge goes from +2 to +1, then 0. (+2/+1) is shallow: no deeper state of its electron was found, and a hydrogen-like model with a calculated band mass of 0.19 free-electron masses binds it by under 0.01 eV. (+1/0) isn't settled: at a charge of 0, a state that holds its electron may be missing. It isn't known whether the defect can turn negative.", "At a charge of +2, one Se atom nearby moves 2.6 Å, into the empty site, and then has 2 Se at 2.40 Å.", "Formation energy, not settled: 0.60 eV with the Fermi level in mid-gap (0.25 eV at the valence-band top and 0.94 eV or less at the conduction-band bottom), under the conditions of growth that favour the defect most, with a chemical potential, counted from the element at 0 K, of −1.25 eV for Cd, in equilibrium with solid CdSe₂ from the Materials Project. Under the conditions that favour it least, it costs 1.25 eV more.", "At a charge of 0 and −2 at least one starting structure didn't settle, or rearranged the whole cell, and is left out. At a charge of 0 or above, the vacancy's holes can bond the anions around it in many ways. So further starting structures brought those anions together, or moved one towards the empty site. The most promising new structures, if any, were also relaxed in r²SCAN, and count where it finds them clearly lower. A still lower one isn't ruled out.", "These further numbers aren't settled. States at a charge of 0 and −2 aren't counted, since the whole cell rearranged. If they are counted, then by r²SCAN's own states, at +2, 0 and −2, the uncounted state at a charge of 0 misses being stable by 0.43 eV, and the uncounted state at a charge of −2 misses being stable by 0.19 eV. A rearranged cell's energy may include the 0.98 eV that the perfect supercell gains too.", "With so narrow a gap in r²SCAN the bands are far from parabolic, so the band mass is rough, and so is a shallow level's depth. Only the nearest neighbours are listed, so longer bonds may be left out.", "The remaining notes are on the crystal's structure and ground state.", "The crystal lies 104 meV per atom above another structure of this formula, a measured one (COD 9016056) in space group P6_3mc.", "The ground state's bands, in r²SCAN, touch or overlap only slightly, and that functional can close a real gap."]}, "run_times": {"this_property": ["Our DFT code, r²SCAN single point, 2 runs (2 atoms): 5 s (6×6×6 k-mesh) and 7 s (17×17×17 k-mesh) on 4 vCPUs (AMD EPYC).", "Our DFT code, HSE06 single point with band energies (2 atoms, 7×7×7 k-mesh, bands at 4 k-points): 17 s on 16 vCPUs (AMD EPYC).", "Our DFT code, r²SCAN single point with band energies (2 atoms, 7×7×7 k-mesh, bands at 4 k-points): 3 s on 4 vCPUs (AMD EPYC).", "Our DFT code, r²SCAN DFPT permittivity and Born charges with their ground state (2 atoms, 6×6×6 k-mesh): 24 s on 4 vCPUs (AMD EPYC).", "Our DFT code, r²SCAN DFPT Γ-point phonons with their ground state (2 atoms, 6×6×6 k-mesh): 32 s on 4 vCPUs (AMD EPYC).", "pydefect, finite-size charge corrections, 5 runs: 2 to 3 s each on 4 vCPUs, summing to 11 s.", "Its runs, timed or not, include those on the perfect crystal, and any on an element, but not those behind its hull of competing phases."]}}